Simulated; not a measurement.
{"formula": "ZrSiO4", "space_group": "I4_1/a", "property": "surface energy and band edges", "of": {"face": "(1 0 1)", "termination": "ZrO, with O at 0.26 Å beneath it as cut"}, "method": {"name": "r²SCAN on a slab, with HSE06 for the band edges that are marked so", "program": "dft", "known_error": "In our tests on ten faces, ionisation energies were on average 0.4 eV off in HSE06 and 0.8 in r²SCAN, and up to 1.1 and 1.7 too low (MgO), and seven faces' affinities 0.3 and 0.4 eV off on average, and up to 0.9 and 1.2; the surface energy is untested."}, "notes": ["The band edges are the crystal's own, and leave out the face's states in the gap.", "The cut breaks 21.9 Zr–O (2.15 to 2.27 Å) bonds per nm², for the two new faces together.", "The slab is bare and stoichiometric. A learned potential (PET-OMat) chose its cut and starting positions, from which r²SCAN relaxed it, with its middle held. A reconstruction may have been missed.", "The remaining notes are on the crystal's structure and ground state.", "The measured crystal that matches it was made under high pressure, and may be only metastable at normal pressure.", "A real form can lie above another if it is made at high pressure or temperature. DFT can also misrank two forms, as r²SCAN puts rutile above anatase, and hcp Co above bcc.", "The gap in r²SCAN is typically 20 to 30% too narrow, by our tests."], "structure": {"origin_choice": 2, "cell": {"a": 4.739, "c": 10.534}, "sites": [["Zr", "4a", 0, 0.25, 0.125], ["Si", "4b", 0, 0.25, 0.625], ["O", "16f", 0.1569, 0.0087, 0.2977]], "relaxed_in": "r²SCAN", "starting_structure": "a measured one from the Crystallography Open Database", "slab": {"atoms": 60, "thickness_A": 21.6, "surface_cell": {"a": 4.74, "b": 6.24, "gamma": 112.3}}}, "values": {"surface_energy_J_per_m2": 1.72, "ionisation_energy_eV": 6.5, "electron_affinity_eV": 1.75, "ionisation_energy_hse06_eV": 7.26, "electron_affinity_hse06_eV": 1.28, "gap_at_face_eV": 4.1, "filled_surface_states_above_valence_top_eV": 0.41, "empty_surface_states_below_conduction_bottom_eV": 0.24, "tensile_surface_stress_averaged_over_directions_N_per_m": 1.1, "outer_atoms_move_out_from_slab_middle_A": {"O": 0.25, "Zr": -0.28}}, "ground_state": {"method": "r²SCAN", "program": "dft", "energy_above_hull_meV_per_atom": 69, "magnetic_order": "none"}, "notes_on_the_results": {"notes": ["Another cut of this face gives 1.69 J/m².", "The remaining notes are on the crystal's structure and ground state.", "The crystal lies 69 meV per atom above another structure of this formula, a measured one (COD 9005518) in space group I4_1/amd."]}, "run_times": {"this_property": ["The learned potential PET-OMat, first guess at the structure, which DFT may not use (12 atoms): 9 s on 4 vCPUs (AMD EPYC).", "The learned potential PET-OMat, screening and relaxations of candidate slabs, 3 runs (at most 128 atoms): from 73 s (1 face) to 6.8 min (12 faces) on 16 vCPUs, summing to 12 min.", "r²SCAN relaxation in a fixed cell, 8 runs (cell with vacuum): from 9 s (24 atoms, 16 k-points, 4 steps) to 20 s (60 atoms, 12 k-points, 7 steps) on 16 vCPUs (AMD EPYC), summing to 1.9 min.", "r²SCAN single point, 8 runs: from 5 s (12 atoms, 5×5×5 k-mesh) to 25 s (24 atoms, 25 k-points, cell with vacuum) on 4 vCPUs (AMD EPYC), summing to 90 s.", "r²SCAN single point, 7 runs (cell with vacuum): from 11 s (36 atoms, 25 k-points) to 29 s (72 atoms, 16 k-points) on 16 vCPUs (AMD EPYC), summing to 1.9 min.", "r²SCAN single point with band energies, 4 runs (cell with vacuum): from 15 s (36 atoms, 25 k-points, bands at 38 k-points) to 44 s (72 atoms, 16 k-points, bands at 20 k-points) on 16 vCPUs (AMD EPYC), summing to 2.1 min.", "r²SCAN single point with band energies, 2 runs (12 atoms, bands at 1 k-point): 7 s (4×4×4 k-mesh) and 7 s (75 k-points) on 4 vCPUs (AMD EPYC).", "HSE06 single point with band energies (12 atoms, 4×4×4 k-mesh, bands at 2 k-points): 12 s on 16 vCPUs (Intel Xeon).", "HSE06 single point, 4 runs (cell with vacuum): from 38 s (24 atoms, 9 k-points) to 3.0 min (48 atoms, 4 k-points) on 16 vCPUs (AMD EPYC), summing to 7.2 min.", "Together these used 6.7 vCPU-hours.", "These runs were for 4 cuts of its faces together."]}}